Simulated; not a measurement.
{"formula": "Ga3VO7", "space_group": "R3m", "property": "dielectric response", "method": {"name": "r²SCAN perturbation theory, at 0 K", "program": "dft", "known_error": "In our tests against measurements, in r²SCAN, electronic permittivities under 5, in transition metals' compounds, were typically 10% off (4 crystals), and static ones under 20 were 4% off (85, mostly measured at room temperature)."}, "notes": ["The indices and the reflectance, at normal incidence, hold well below the gap and above the vibrations, and the polarisability is by Clausius and Mossotti's relation. A single permittivity is a mean over directions, and the single index and the reflectance follow from the mean electronic permittivity. The principal indices are listed lowest first, and the birefringence is their spread.", "Tensors have x along a and y in the plane of a and b, and a Born tensor is that of the atom at its site's listed position, with a row for each direction of the field. An element's sites are numbered in the structure's order.", "The listed frequencies are harmonic, at Γ and transverse, with each degenerate set given once. Stability away from Γ wasn't calculated.", "The static permittivity is for a cell that keeps its shape, so it leaves out any part from a piezoelectric strain.", "The remaining notes are on the crystal's structure and ground state.", "In our tests on thirteen oxides of pentavalent V, the gap in r²SCAN was from 13% narrower than the measured one to 30% wider, and more often wider."], "values": {"static_permittivity": 9.93, "electronic_permittivity": 3.88, "ionic_permittivity": 6.05, "refractive_index": 1.97, "principal_refractive_indices": [1.969, 1.97, 1.97], "birefringence": 0.002, "reflectance_below_the_gap": 0.107, "electronic_polarisability_Å3_per_formula_unit": 15.3, "static_permittivity_tensor": [[10.7, 0, 0], [0, 10.7, 0], [0, 0, 8.46]], "electronic_permittivity_tensor": [[3.88, 0, 0], [0, 3.88, 0], [0, 0, 3.88]], "born_charges_e": [{"site": "Ga", "mean": 3.41, "tensor": [[3.6, -0.32, 0.47], [-0.32, 3.23, -0.27], [0.38, -0.22, 3.41]]}, {"site": "V", "mean": 4.07, "tensor": [[4.19, 0, 0], [0, 4.19, 0], [0, 0, 3.81]]}, {"site": "O1", "mean": -2.3, "tensor": [[-1.57, 0, 0], [0, -1.57, 0], [0, 0, -3.77]]}, {"site": "O2", "mean": -2.08, "tensor": [[-2.02, -0.13, 0.39], [-0.13, -2.17, -0.23], [0.59, -0.34, -2.07]]}, {"site": "O3", "mean": -1.91, "tensor": [[-2.85, 1.14, -1.08], [1.14, -1.53, 0.62], [-0.87, 0.5, -1.36]]}], "infrared_active_frequencies_cm-1": [109, 169, 209, 238, 292, 311, 339, 362, 370, 383, 424, 520, 573, 652, 803, 957, 1014], "permittivity_that_each_adds": [0.83, 0.05, 0.02, 1.55, 0.21, 0.18, 0.21, 0.24, 0.11, 0.46, 0.09, 0.98, 0.6, 0.01, 0.07, 0.39, 0.04], "other_optical_frequencies_cm-1": [37, 190, 541], "highest_polar_longitudinal_frequency_cm-1": 1042}, "structure": {"cell": {"a": 8.074, "c": 6.941}, "sites": [["Ga", "9b", 0.1253, 0.8747, 0], ["V", "3a", 0, 0, 0.594], ["O", "3a", 0, 0, 0.8521], ["O", "9b", 0.2031, 0.7969, 0.774], ["O", "9b", 0.2201, 0.7799, 0.1869]], "relaxed_in": "r²SCAN", "starting_structure": "a calculated one, made by putting other elements into a structure from the Materials Project or the Crystallography Open Database and relaxing it with the learned potential PET-OMat"}, "ground_state": {"method": "r²SCAN", "program": "dft", "energy_above_hull_meV_per_atom": 22, "magnetic_order": "none"}, "notes_on_the_results": {"notes": ["Of the 6.05 that the ions add to the mean permittivity, 1.55 comes from the vibration at 238 cm⁻¹ (kinetic energy 77% O and 23% Ga), 0.98 from that at 520 cm⁻¹ (88% O) and 0.83 from that at 109 cm⁻¹ (60% O, 21% Ga and 19% V). The polar vibrations' mean frequency, weighted by what each adds and taken over inverse squares, is 227 cm⁻¹.", "The lowest optical vibration's kinetic energy is 85% O and 15% Ga, and the highest one's 96% O."]}, "run_times": {"this_property": ["r²SCAN DFPT Γ-point phonons, permittivity and Born charges with their ground state (11 atoms, 100 k-points, further k-points of its own for the field's response): 16 s on 16 vCPUs (AMD EPYC)."]}}